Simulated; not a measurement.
{"formula": "AcHfIrO6", "space_group": "P312", "property": "Bader charges", "method": {"name": "r²SCAN, with Bader's analysis of the density", "program": "our DFT code", "known_error": "In our tests on over 100 crystals, our DFT code's and VASP's mean charges of an element differed by 0.01 e in the median, and by about 0.3 e at most, in perchlorates, where our DFT code's match a calculation with all the electrons."}, "notes": ["Sites are numbered by element in the order of the structure's list, and are given only where an element's atoms differ by 0.05 e or more.", "A range is over the atoms of one site, which the magnetic order or its distortion makes unlike.", "A Bader charge is not an oxidation state: in a salt it's usually smaller, and in an alloy it also counts how the atoms share the space.", "Our own script averages the atoms' charges, and gives any maximum of the density on a bond between two like atoms of a non-metal or metalloid to those atoms.", "The values leave out spin–orbit coupling.", "The remaining notes are on the crystal's structure and ground state.", "The magnetic orders were compared without spin–orbit coupling, which is strong on Ir, and can change which is lowest.", "r²SCAN can choose the wrong magnetic order, or give one to a crystal that really has none."], "caution": "The crystal's structure or ground state is in some doubt; see the notes after the results.", "structure": {"cell": {"a": 5.333, "c": 5.417}, "sites": [["Ac", "1a", 0, 0, 0], ["Hf", "1d", "1/3", "2/3", 0.5], ["Ir", "1f", "2/3", "1/3", 0.5], ["O", "6l", 0.3766, 0.0152, 0.707]], "relaxed_in": "r²SCAN", "starting_structure": "a calculated one from the Alexandria database"}, "values": {"mean_charges_e": {"Ac": 2.41, "Hf": 2.69, "Ir": 2.05, "O": -1.19}, "charges_of_unlike_sites_e": {"O": {"from": -1.22, "to": -1.16}}, "mean_basin_volumes_Å3": {"Ac": 22.8, "Hf": 10.0, "Ir": 11.4, "O": 14.8}}, "ground_state": {"method": "r²SCAN", "program": "our DFT code", "energy_above_hull_meV_per_atom": 72, "magnetic_order": "antiferromagnetic"}, "notes_on_the_results": {"notes": ["The remaining notes are on the crystal's structure and ground state.", "A distortion to a lower symmetry strains the crystal by up to 1.1% and shifts atoms by up to 0.06 Å, which is averaged out in the structure that is given.", "Without a U, the gap in r²SCAN of a compound with moments on an open d shell can be several times too narrow.", "By the formula's charges, its Ir has four 5d electrons, and in an octahedron spin–orbit coupling usually leaves such an ion with no moment (J = 0). So the real crystal may well have no moments on Ir, and no order of them. In our tests K₂OsBr₆ and Ba₂YIrO₆ kept their moments even with the coupling, though both are really non-magnetic (Warzanowski et al., doi:10.1103/PhysRevB.108.125120, 2023; and Hammerath et al., arXiv:1707.06027, 2017)."]}, "run_times": {"this_property": ["Our DFT code, r²SCAN single point with Bader charges (18 atoms, 147 k-points, spin-polarised): 80 s on 16 vCPUs (Intel Xeon)."]}}